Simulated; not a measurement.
{"formula": "TlAgTe", "space_group": "Pnma", "property": "infrared spectrum", "method": {"name": "r²SCAN+rVV10, from the harmonic vibrations at Γ and the Born charges, with the response to a field in r²SCAN", "program": "dft", "known_error": "In our tests of r²SCAN on 200 measured infrared and Raman lines of 41 crystals, half of the frequencies were within 1.6% and nine in ten within 7%, soft ones worst, but no intensity was compared with a measurement."}, "notes": ["By symmetry, the optical modes are 6Ag + 3B1g + 6B2g + 3B3g, seen in Raman spectra alone; 5B1u + 2B2u + 5B3u, seen in infrared spectra alone; and 3Au, seen in neither.", "Only a few kinds of bond are examined in naming a mode's motion, so it may also stretch others.", "The lines are at their harmonic, transverse frequencies. Stability away from Γ wasn't calculated. Intensities are areas, averaged over directions and for a mole of the formula as it's written. A relative one has the largest as 100, and is null where symmetry forbids the line. Brackets give the direction of the field that is absorbed. Only the main shares of the kinetic energy are given.", "The values leave out spin–orbit coupling.", "The remaining notes are on the crystal's structure and ground state.", "r²SCAN+rVV10 puts Cu's and Ag's filled d levels too high, so such a compound's gap is typically 0.6 to 1.1 eV too narrow, and can close.", "With spin–orbit coupling a gap in r²SCAN+rVV10 is usually too narrow, so it needn't be nearer the real one than the gap without."], "values": {"infrared_active_lines": 12, "strongest_line_cm-1": 110, "its_intensity_km_per_mol": 118, "total_intensity_km_per_mol": 441, "highest_polar_longitudinal_frequency_cm-1": 135, "lines": [{"frequency_cm-1": 22, "symmetry": "B2g", "relative_intensity": null, "raman_active": true, "kinetic_energy": "Ag 58%, Tl 32%"}, {"frequency_cm-1": 26, "symmetry": "Au", "relative_intensity": null, "raman_active": false, "kinetic_energy": "Tl 65%, Ag 23%"}, {"frequency_cm-1": 29, "symmetry": "Ag", "relative_intensity": null, "raman_active": true, "kinetic_energy": "Tl 92%"}, {"frequency_cm-1": 31, "symmetry": "B1g", "relative_intensity": null, "raman_active": true, "kinetic_energy": "Ag 54%, Te 41%"}, {"frequency_cm-1": 31, "symmetry": "B3u (∥ a)", "relative_intensity": 5, "raman_active": false, "kinetic_energy": "Tl 87%"}, {"frequency_cm-1": 31, "symmetry": "B1u (∥ c)", "relative_intensity": 4, "raman_active": false, "kinetic_energy": "Ag 63%, Tl 31%"}, {"frequency_cm-1": 38, "symmetry": "Ag", "relative_intensity": null, "raman_active": true, "kinetic_energy": "Ag 46%, Te 46%"}, {"frequency_cm-1": 39, "symmetry": "B3g", "relative_intensity": null, "raman_active": true, "kinetic_energy": "Tl 38%, Ag 35%, Te 27%"}, {"frequency_cm-1": 40, "symmetry": "Ag", "relative_intensity": null, "raman_active": true, "kinetic_energy": "Ag 70%, Tl 23%"}, {"frequency_cm-1": 43, "symmetry": "B2g", "relative_intensity": null, "raman_active": true, "kinetic_energy": "Tl 68%, Ag 27%"}, {"frequency_cm-1": 43, "symmetry": "B1g", "relative_intensity": null, "raman_active": true, "kinetic_energy": "Tl 94%"}, {"frequency_cm-1": 44, "symmetry": "B3u (∥ a)", "relative_intensity": 17, "raman_active": false, "kinetic_energy": "Tl 48%, Ag 45%"}, {"frequency_cm-1": 45, "symmetry": "Au", "relative_intensity": null, "raman_active": false, "kinetic_energy": "Ag 39%, Tl 35%, Te 25%"}, {"frequency_cm-1": 45, "symmetry": "Ag", "relative_intensity": null, "raman_active": true, "kinetic_energy": "Tl 56%, Te 24%, Ag 21%"}, {"frequency_cm-1": 45, "symmetry": "B1u (∥ c)", "relative_intensity": 28, "raman_active": false, "kinetic_energy": "Tl 51%, Te 27%, Ag 22%"}, {"frequency_cm-1": 46, "symmetry": "B2u (∥ b)", "relative_intensity": 52, "raman_active": false, "kinetic_energy": "Tl 54%, Te 26%, Ag 21%"}, {"frequency_cm-1": 49, "symmetry": "B3g", "relative_intensity": null, "raman_active": true, "kinetic_energy": "Tl 62%, Ag 20%, Te 18%"}, {"frequency_cm-1": 53, "symmetry": "B2g", "relative_intensity": null, "raman_active": true, "kinetic_energy": "Tl 95%"}, {"frequency_cm-1": 59, "symmetry": "B3u (∥ a)", "relative_intensity": 78, "raman_active": false, "kinetic_energy": "Te 52%, Ag 30%, Tl 18%", "motion": "stretches Ag–Te"}, {"frequency_cm-1": 67, "symmetry": "B1u (∥ c)", "relative_intensity": 0, "raman_active": false, "kinetic_energy": "Tl 67%, Ag 33%"}, {"frequency_cm-1": 74, "symmetry": "Ag", "relative_intensity": null, "raman_active": true, "kinetic_energy": "Te 58%, Tl 22%, Ag 20%", "motion": "stretches Ag–Te"}, {"frequency_cm-1": 78, "symmetry": "B1u (∥ c)", "relative_intensity": 10, "raman_active": false, "kinetic_energy": "Te 92%"}, {"frequency_cm-1": 87, "symmetry": "B3u (∥ a)", "relative_intensity": 17, "raman_active": false, "kinetic_energy": "Ag 69%, Te 30%", "motion": "stretches Ag–Te"}, {"frequency_cm-1": 89, "symmetry": "B2g", "relative_intensity": null, "raman_active": true, "kinetic_energy": "Ag 69%, Te 30%"}, {"frequency_cm-1": 94, "symmetry": "B2g", "relative_intensity": null, "raman_active": true, "kinetic_energy": "Te 71%, Ag 25%", "motion": "stretches Ag–Te"}, {"frequency_cm-1": 110, "symmetry": "B2u (∥ b)", "relative_intensity": 100, "raman_active": false, "kinetic_energy": "Ag 55%, Te 45%", "motion": "stretches Ag–Te"}, {"frequency_cm-1": 121, "symmetry": "B3g", "relative_intensity": null, "raman_active": true, "kinetic_energy": "Te 55%, Ag 45%", "motion": "stretches Ag–Te"}, {"frequency_cm-1": 123, "symmetry": "B1u (∥ c)", "relative_intensity": 51, "raman_active": false, "kinetic_energy": "Ag 54%, Te 46%", "motion": "stretches Ag–Te"}, {"frequency_cm-1": 127, "symmetry": "Au", "relative_intensity": null, "raman_active": false, "kinetic_energy": "Te 63%, Ag 37%", "motion": "stretches Ag–Te"}, {"frequency_cm-1": 127, "symmetry": "B3u (∥ a)", "relative_intensity": 12, "raman_active": false, "kinetic_energy": "Te 76%, Ag 23%", "motion": "stretches Ag–Te"}, {"frequency_cm-1": 129, "symmetry": "B1g", "relative_intensity": null, "raman_active": true, "kinetic_energy": "Te 58%, Ag 41%", "motion": "stretches Ag–Te"}, {"frequency_cm-1": 132, "symmetry": "B2g", "relative_intensity": null, "raman_active": true, "kinetic_energy": "Te 81%, Ag 18%", "motion": "stretches Ag–Te"}, {"frequency_cm-1": 137, "symmetry": "Ag", "relative_intensity": null, "raman_active": true, "kinetic_energy": "Te 58%, Ag 42%", "motion": "stretches Ag–Te"}]}, "structure": {"cell": {"a": 8.696, "b": 4.885, "c": 7.823}, "sites": [["Tl", "4c", 0.0144, 0.25, 0.1761], ["Ag", "4c", 0.335, 0.25, 0.916], ["Te", "4c", 0.1842, 0.25, 0.6013]], "relaxed_in": "r²SCAN+rVV10", "starting_structure": "a measured one from the Crystallography Open Database"}, "ground_state": {"method": "r²SCAN+rVV10", "program": "dft", "energy_above_hull_meV_per_atom": 0, "magnetic_order": "none"}, "notes_on_the_results": {"notes": ["The Born charges, as means over directions and each element's atoms, are 2.48 for Tl, 1.18 for Ag and −3.66 for Te. A line's dipole needn't follow from the mean Born charges, since their principal values run from 0.64 to 1.48 for Ag."]}, "run_times": {"this_property": ["r²SCAN+rVV10 finite-difference Γ-point phonons with their ground state (12 atoms, 72 k-points): 61 s on 16 vCPUs (AMD EPYC).", "r²SCAN DFPT permittivity and Born charges with their ground state (12 atoms, 72 k-points, 270-point k-mesh for the density and further k-points of its own for the field's response): 2.7 min on 16 vCPUs (AMD EPYC).", "Together these used 59 vCPU-minutes."]}}